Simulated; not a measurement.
{"formula": "SrCr2(P2O7)2", "space_group": "P-1", "property": "band gap", "method": {"name": "HSE06, without phonons or spin–orbit coupling", "program": "dft", "known_error": "In our tests on 44 magnetic insulators of 3d metals, HSE06 missed the measured gap, mostly an edge of absorption, by 0.7 eV on average, and was usually too wide."}, "notes": ["The least direct gap is taken within one spin.", "Excitations within a partly filled d shell can absorb light far below this gap.", "Coordinates of k are in the reciprocal axes of the conventional cell.", "The remaining notes are on the crystal's structure and ground state.", "r²SCAN+U can choose the wrong magnetic order, or give one to a crystal that really has none."], "caution": "The crystal's structure or ground state is in some doubt; see the notes after the results.", "values": {"band_gap_eV": 4.58, "gap_type": "indirect", "valence_top_at": "zone-boundary point k = (0.5, 0, −0.5)", "conduction_bottom_at": "Γ", "least_direct_gap_eV": 4.68, "least_direct_gap_at": "zone-boundary point k = (0.5, 0, −0.5)", "sizes_of_the_largest_moments_within_atomic_spheres_μB": {"Cr": 2.44}}, "structure": {"cell": {"a": 4.777, "b": 7.084, "c": 7.736, "alpha": 90.43, "beta": 92.16, "gamma": 106.69}, "sites": [["Sr", "1a", 0, 0, 0], ["Cr", "1b", 0, 0, 0.5], ["Cr", "1e", 0.5, 0.5, 0], ["P", "2i", 0.0378, 0.6229, 0.7557], ["P", "2i", 0.3813, 0.7644, 0.304], ["O", "2i", 0.0967, 0.8152, 0.6619], ["O", "2i", 0.1139, 0.3539, 0.0768], ["O", "2i", 0.1775, 0.8968, 0.2985], ["O", "2i", 0.1887, 0.5477, 0.3549], ["O", "2i", 0.316, 0.5672, 0.7897], ["O", "2i", 0.3795, 0.1856, 0.5587], ["O", "2i", 0.4859, 0.7541, 0.1182]], "relaxed_in": "r²SCAN+U (U = 1 eV on Cr)", "starting_structure": "a guess, made by putting other elements into another crystal's structure, and relaxing or resizing it with learned potentials"}, "ground_state": {"method": "r²SCAN+U", "program": "dft", "energy_above_hull_meV_per_atom": 0, "band_gap_eV": 3.01, "magnetic_order": "ferromagnetic", "kind_of_order_is_decided_in_this_method": false}, "notes_on_the_results": {"notes": ["Both edges belong to the majority spin.", "The remaining notes are on the crystal's structure and ground state.", "The magnetic order is undecided, since the lowest states are too close to rank with confidence.", "The gap depends on the order: in r²SCAN+U and on the same k-points, another state, with opposed spins and no net moment, has a gap that is 0.24 eV wider."]}, "run_times": {"this_property": ["HSE06 single point with band energies (21 atoms, 24 k-points, bands at 9 k-points, spin-polarised): 55 s on 16 vCPUs (AMD EPYC)."]}}